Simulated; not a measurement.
{"material": "amorphous Sn₆₇Al₃₃ oxide", "nominal_atomic_percent": {"Al": 11.64, "O": 64.73, "Sn": 23.63}, "how_its_cells_were_made": "The learned potential PET-MAD-S 1.6 cooled 6 melts of about 102 atoms (starting temperature 3400 to 4000 K) at 75 to 88 K/ps, with its pressure corrected to DFT's, to 45% of their starting temperature, and then to 300 K in a few ps. VASP, in r²SCAN+rVV10 without spin, then relaxed each glass's atoms and volume at 0 K. Springs kept the hot anions from pairing. So fast a quench leaves more disorder than a real glass has, and the composition may really crystallise or unmix.", "cell": "Number 6 of 6. One cell's values scatter about the glass's.", "atoms_in_the_cell": {"Al": 12, "O": 66, "Sn": 24}, "structure": {"method": "A learned potential's quench, last relaxed in r²SCAN+rVV10 by our DFT code.", "cubic_cell_side_angstrom": 10.536, "positions_angstrom": {"Al": [[8.6, 8.02, 8.63], [6.08, 2.91, 8.6], [7.47, 5.6, 7.62], [10.09, 10.18, 7.45], [0.71, 8.65, 4.87], [5.13, 7.42, 2.33], [9.87, 5.23, 1.62], [0.09, 10.33, 2.75], [9.8, 6.29, 6.32], [5.05, 6.95, 8.21], [5.83, 9.4, 10.1], [3.13, 3.23, 8.07]], "O": [[5.77, 1.09, 8.04], [10.1, 9.23, 9.08], [4.95, 6.08, 9.87], [8.87, 0.87, 8.2], [1.21, 6.99, 9.44], [2.59, 4.35, 9.46], [2.28, 7.61, 4.77], [8.23, 4.8, 0.95], [3.45, 6.93, 7.3], [2.96, 1.6, 7.35], [3.79, 1.26, 4.56], [8.93, 5.21, 3.3], [8.51, 7.72, 2.46], [6.01, 8.26, 0.91], [7.38, 3.63, 7.03], [6.97, 7.13, 8.61], [8.64, 9.03, 7.03], [1.24, 0.89, 1.88], [7.35, 2.43, 2.09], [5.74, 5.82, 7.01], [6.21, 6.0, 1.8], [4.66, 0.18, 10.32], [5.62, 9.69, 6.22], [8.04, 6.28, 6.07], [3.92, 8.7, 2.95], [7.26, 2.15, 9.85], [6.27, 8.09, 3.7], [3.89, 4.43, 4.84], [7.41, 9.53, 9.23], [4.96, 8.72, 8.67], [5.02, 3.71, 2.08], [0.79, 10.44, 4.46], [1.69, 2.69, 4.36], [7.86, 1.11, 5.91], [8.78, 7.39, 10.37], [2.51, 9.78, 8.82], [6.19, 0.15, 3.43], [6.42, 5.47, 4.29], [1.48, 5.43, 3.95], [3.96, 1.3, 1.9], [9.89, 7.46, 4.98], [9.73, 1.95, 0.2], [7.03, 0.09, 0.87], [7.2, 4.67, 9.2], [9.75, 9.79, 1.06], [3.66, 6.38, 1.87], [8.85, 0.03, 3.26], [9.32, 6.25, 8.09], [4.93, 3.1, 10.08], [2.12, 1.71, 10.02], [0.98, 6.47, 6.91], [0.74, 9.1, 6.67], [0.62, 8.63, 3.01], [2.05, 8.78, 0.83], [9.92, 3.51, 8.3], [2.54, 3.74, 1.69], [9.26, 2.58, 4.54], [0.03, 4.51, 10.46], [3.14, 9.86, 6.0], [6.23, 2.92, 4.37], [2.02, 4.21, 7.06], [0.53, 6.53, 1.54], [10.07, 4.52, 5.95], [0.21, 1.22, 6.71], [4.79, 3.49, 7.51], [10.44, 3.62, 2.19]], "Sn": [[4.61, 9.86, 4.46], [3.51, 2.86, 3.31], [0.13, 8.12, 0.32], [0.1, 3.98, 4.12], [8.73, 0.32, 10.17], [1.02, 2.66, 0.82], [5.68, 4.23, 5.79], [7.99, 6.88, 4.19], [1.94, 1.06, 5.61], [7.18, 10.39, 7.26], [2.73, 0.12, 0.54], [2.5, 5.73, 5.7], [6.99, 6.35, 0.01], [2.08, 7.31, 2.71], [4.1, 10.45, 7.73], [0.78, 5.11, 8.6], [9.2, 2.62, 6.62], [7.64, 1.5, 3.96], [5.69, 1.77, 0.92], [1.92, 8.1, 7.92], [6.91, 4.32, 2.74], [8.75, 3.54, 9.95], [3.92, 4.73, 0.48], [7.43, 9.34, 2.4]]}}, "density": {"method": "The volume that VASP's r²SCAN+rVV10 gave after the learned potential's quench.", "known_error": "It was 4% from the measured density (root mean square) in 45 oxide glasses and dense films.", "g_per_cm3": 6.0}, "thermal_conductivity": {"method": "Calculated by the harmonic theory of Allen and Feldman, in r²SCAN+rVV10 without spin, by our plane-wave PAW DFT code. That relaxed the cell's atoms again at its volume, to 0.003 eV/Å, and found its force constants by perturbation theory, at 500 eV and Γ. They were interpolated to 4×4×4 wavevectors, with the long-ranged forces of the Born charges. A mode's diffusivity sums its couplings to the others by the heat flux, and we gave that sum's delta function a Gaussian's standard deviation of 1.3 meV, which is four spacings of the lower half of the modes. The modes have Bose–Einstein statistics, and the structure is frozen at every temperature. Anharmonicity, the long free paths of sound waves, any electrons' heat and a film's interfaces are left out.", "known_error": "It usually reads low, and it failed its check on films. For about 55 bulk oxide glasses at room temperature, it gave a median 0.8 of the measured value, and 0.65 to 1.1 for eight in ten. About a quarter of those were measured as diffusivities, which we multiplied by our own heat capacities. For 19 oxide and nitride films the median was 0.8 too, but that range was 0.5 to 1.6, and it predicted the changes between one laboratory's films no better than assuming none. In–Zn and In–Ga–Zn oxides read 0.45 to 0.75, and no oxide of Hf or Zr could be checked. Other temperatures are nearly unchecked, and the cold values can be much lower still, as Si₃N₄'s was at 100 K.", "at_300_k_w_per_m_k": 0.969, "along_x_y_and_z_at_300_k_w_per_m_k": [0.972, 0.929, 1.0], "by_temperature_w_per_m_k": {"100 K": 0.443, "150 K": 0.638, "200 K": 0.785, "250 K": 0.892, "300 K": 0.969, "400 K": 1.07, "500 K": 1.12, "600 K": 1.15}}, "dielectric_response": {"method": "Perturbation theory in r²SCAN+rVV10 by our DFT code, on a shifted 2×2×2 mesh, with the ions' part from the harmonic modes at Γ. One soft mode can dominate that part in a cell.", "known_error": "These weren't themselves checked against measurements. In 356 oxide cells both constants were a median 2% above those of a method in VASP, whose static constant erred by about 25% against measured oxides. That one was 1.6 to 1.8 times too high for five of nine films with much La or Zr, and only 0.4 to 0.6 of the four highest measured constants, those of Nb₂O₅, SrTa₂O₆, LaLuO₃ and a bismuth borate.", "electronic_dielectric_constant": 4.02, "static_dielectric_constant": 14.9, "mean_born_charges_e": {"Al": 3.01, "O": -2.06, "Sn": 4.16}}, "run_times": ["r²SCAN+rVV10 relaxation, perturbation theory with a field and Allen–Feldman sums in our DFT code (102 atoms): 468 s on 16 vCPUs (AMD EPYC)."]}